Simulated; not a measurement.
{"material": "amorphous Ge₃₂Sb₁₆Se₃₁Te₂₁", "nominal_atomic_percent": {"Ge": 32.0, "Sb": 16.0, "Se": 31.0, "Te": 21.0}, "how_its_cells_were_made": "A learned potential (a NEP) cooled 6 melts of about 100 atoms (starting temperature 1200 K) at 0.7 K/ps, under 0.3 GPa, and another, PET-MAD, annealed them. VASP, in r²SCAN+rVV10 without spin, then relaxed each glass's atoms and volume at 0 K. The melts were cooled under a load, which was chosen to bring six trial glasses near their measured densities. So fast a quench leaves more disorder than a real glass has, and the composition may really crystallise or unmix.", "cell": "Number 1 of 6. One cell's values scatter about the glass's.", "atoms_in_the_cell": {"Ge": 32, "Sb": 16, "Se": 31, "Te": 21}, "structure": {"method": "A learned potential's quench, last relaxed in r²SCAN+rVV10 by our DFT code.", "cubic_cell_side_angstrom": 14.386, "positions_angstrom": {"Ge": [[4.22, 6.06, 7.89], [7.55, 1.33, 6.96], [11.28, 8.53, 7.93], [9.03, 10.58, 2.69], [0.81, 9.65, 14.3], [10.38, 2.57, 13.76], [5.47, 11.93, 11.69], [13.43, 9.44, 10.49], [6.19, 14.26, 12.51], [0.72, 13.34, 1.82], [13.71, 7.11, 5.21], [4.41, 4.98, 14.17], [7.05, 8.86, 14.1], [2.45, 1.66, 10.94], [2.18, 5.89, 3.2], [7.98, 2.41, 12.87], [10.58, 5.87, 4.96], [3.99, 8.5, 1.87], [13.75, 4.13, 13.68], [5.96, 13.47, 3.43], [5.66, 11.44, 5.51], [11.34, 4.96, 2.69], [2.75, 9.45, 8.55], [8.85, 6.29, 10.17], [1.94, 11.06, 12.39], [9.19, 11.88, 13.84], [2.78, 3.11, 7.36], [7.41, 7.11, 12.11], [4.84, 10.75, 7.82], [11.07, 9.44, 14.03], [12.4, 2.63, 2.51], [9.05, 3.05, 10.68]], "Sb": [[4.53, 9.78, 13.11], [8.64, 13.29, 9.66], [8.16, 1.67, 3.1], [10.5, 13.74, 5.45], [3.53, 1.56, 1.57], [13.29, 2.43, 8.08], [8.11, 4.99, 5.44], [0.71, 4.63, 8.32], [1.66, 13.38, 6.96], [0.35, 0.06, 13.66], [4.67, 4.88, 10.36], [0.84, 10.16, 5.02], [12.68, 12.81, 7.22], [6.12, 7.23, 4.87], [14.39, 2.8, 5.4], [4.27, 13.33, 8.24]], "Se": [[4.24, 4.51, 6.06], [6.08, 7.44, 1.48], [6.61, 0.42, 10.1], [12.45, 5.12, 6.25], [3.37, 12.8, 10.67], [2.67, 13.5, 0.26], [0.08, 2.92, 1.38], [7.15, 9.66, 4.64], [12.99, 11.63, 4.92], [10.76, 1.26, 1.39], [3.33, 8.11, 4.13], [3.55, 2.69, 13.64], [9.75, 10.24, 12.18], [12.97, 7.41, 9.1], [8.23, 13.24, 6.93], [13.03, 0.96, 4.17], [2.25, 7.36, 7.47], [7.36, 11.18, 0.85], [2.33, 1.41, 5.68], [14.37, 10.85, 1.81], [6.08, 1.25, 4.82], [8.43, 13.15, 3.29], [4.02, 10.73, 1.17], [5.96, 7.59, 7.46], [5.93, 0.56, 1.3], [8.72, 13.93, 12.86], [0.78, 10.6, 7.7], [9.07, 7.79, 8.31], [4.13, 2.2, 9.06], [5.31, 7.42, 11.0], [10.71, 4.88, 10.67]], "Te": [[7.29, 4.89, 13.6], [6.68, 10.63, 9.69], [11.36, 11.75, 0.91], [9.41, 8.0, 1.01], [10.23, 1.26, 9.2], [9.79, 2.16, 5.56], [13.31, 6.73, 2.55], [1.53, 4.34, 10.96], [1.71, 8.76, 10.92], [0.46, 0.47, 9.37], [7.38, 4.39, 9.04], [3.01, 11.97, 4.49], [2.08, 7.18, 0.67], [12.5, 2.09, 12.27], [11.16, 5.04, 14.38], [8.27, 4.58, 2.67], [4.45, 4.42, 2.46], [13.15, 8.16, 13.11], [13.88, 12.15, 12.19], [11.28, 8.47, 5.25], [11.0, 11.03, 8.66]]}}, "density": {"method": "The volume that VASP's r²SCAN+rVV10 gave after the learned potential's quench.", "known_error": "It was about 4% under the measured density in 32 chalcogenide glasses and films.", "g_per_cm3": 5.24}, "thermal_conductivity": {"method": "Calculated by the harmonic theory of Allen and Feldman, in r²SCAN+rVV10 without spin, by our plane-wave PAW DFT code. That relaxed the cell's atoms again at its volume, to 0.003 eV/Å, and found its force constants by perturbation theory, at 300 eV and Γ. They were interpolated to 4×4×4 wavevectors, with the long-ranged forces of the Born charges. A mode's diffusivity sums its couplings to the others by the heat flux, and we gave that sum's delta function a Gaussian's standard deviation of 0.35 meV, which is four spacings of the lower half of the modes. The modes have Bose–Einstein statistics, and the structure is frozen at every temperature. Anharmonicity, the long free paths of sound waves, any electrons' heat and a film's interfaces are left out.", "known_error": "It usually reads low, and it failed its check on changes. For about 35 chalcogenide glasses and films at room temperature, it gave a median of about 0.75 of the measured value, and 0.6 to 1.15 for eight in ten. Most bulk selenides read about 0.7, as did Ge₂Sb₂Te₅, the best-measured film, while one laboratory's films and two Te-rich glasses mostly read high. It followed the changes among bulk Ge–Ga–Se glasses, but among like tellurides it did worse than assuming none. Other temperatures are unchecked, and many such glasses soften or crystallise below 600 K.", "at_300_k_w_per_m_k": 0.168, "along_x_y_and_z_at_300_k_w_per_m_k": [0.171, 0.173, 0.158], "by_temperature_w_per_m_k": {"100 K": 0.153, "150 K": 0.162, "200 K": 0.165, "250 K": 0.167, "300 K": 0.168, "400 K": 0.168, "500 K": 0.169, "600 K": 0.169}}, "dielectric_response": {"method": "Perturbation theory in r²SCAN+rVV10 by our DFT code, on one shifted k-point, with the ions' part from the harmonic modes at Γ. One soft mode can dominate that part in a cell.", "known_error": "These weren't checked against measurements, and defect levels in a quenched cell's gap can inflate them. In 99 chalcogenide cells the electronic constant was a median 6% above that of a method in VASP, and the static one 9%. In this cell, the program warned that the k-points may be too few for this response.", "electronic_dielectric_constant": 15.5, "static_dielectric_constant": 32.3, "mean_born_charges_e": {"Ge": 2.15, "Sb": 2.42, "Se": -2.28, "Te": -1.76}}, "run_times": ["r²SCAN+rVV10 relaxation, perturbation theory with a field and Allen–Feldman sums in our DFT code (100 atoms): 1,002 s on 16 vCPUs (AMD EPYC)."]}